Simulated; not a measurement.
{"formula": "CuInO2", "space_group": "R-3m", "property": "relaxed structure and ground state", "method": {"name": "rVV10", "program": "VASP 6.6.1", "in_general": "The crystal is relaxed with density functional theory in VASP, a plane-wave PAW code, using rVV10, a nonlocal van der Waals functional, with spin. DFT starts from a learned potential's guess (PET-MAD or PET-OMat) where that lies near the starting structure, and from the starting structure too where the guess goes far. A few collinear magnetic orders are tried wherever a moment survives, and the relaxation keeps the starting symmetry unless such an order lowers it. All this is at 0 K, for perfectly ordered crystals, without zero-point energy, spin–orbit coupling or a Hubbard U. VASP gives the energies, forces and stresses, and our own optimiser moves the atoms and the cell, with the stress corrected for the finite cutoff."}, "structure": {"cell": {"a": 3.366, "c": 17.561}, "sites": [["Cu", "3a", 0, 0, 0], ["In", "3b", 0, 0, 0.5], ["O", "6c", 0, 0, 0.1055]], "relaxed_in": "rVV10", "starting_structure": "a measured one from the Crystallography Open Database", "before_relaxation": {"space_group": "R-3m", "cell": {"a": 3.292, "c": 17.388}, "sites": [["Cu", "3a", 0, 0, 0], ["In", "3b", 0, 0, 0.5], ["O", "6c", 0, 0, 0.1061]]}}, "values": {"volume_Å3_per_atom": 14.36, "density_g_per_cm3": 6.08, "formation_energy_eV_per_atom": -1.266, "band_gap_eV": 0.19, "least_direct_gap_eV": 0.51, "magnetic_order": "none"}, "measured": ["Measured at an unlisted temperature: a = 3.292 Å and c = 17.388 Å (Shimode et al., Journal of Solid State Chemistry 151, 16, 2000; COD 1521924). The relaxed volume is 5.6% larger. In the measured cell, the relaxed fractional coordinates put every atom within 0.01 Å of its measured place."], "notes_on_the_results": {"notes": ["Relaxed CuInO₂: space group R-3m, 4 atoms in the primitive cell, 14.36 Å³ per atom, 6.08 g/cm³", "Neighbours: Cu has 2 O at 1.85 Å (180° apart). In has 6 O at 2.22 Å [InO₆ octahedron, angles 81 to 99°]. O has 1 Cu at 1.85 Å and 3 In at 2.22 Å. The shortest Cu–Cu distance is 3.37 Å, In–In 3.37 Å and Cu–In 3.51 Å.", "Formation energy: −1.266 eV per atom, from fcc Cu (space group Fm-3m), fcc In (space group Fm-3m, not its usual form) and O₂ molecules.", "Magnetism: no moments. No lower state came from starting with parallel or opposed spins.", "Band gap (rVV10): 0.19 eV, indirect, from a point near k = (0.31, 0.31, 1.5) to Γ. The least direct gap is 0.51 eV, at Γ. Here k is in the reciprocal axes of the conventional cell."]}, "run_times": {"this_calculation": ["VASP, rVV10 single point, 6 runs: from 15 s (4 atoms, 100 k-points, spin-polarised, light settings) to 55 s (8 atoms, 100 k-points, spin-polarised, light settings) on 16 vCPUs (AMD EPYC), summing to 2.7 min.", "The learned potential PET-OMat, finite-difference Hessian to precondition DFT's relaxation (4 atoms): 10 s on 4 vCPUs (AMD EPYC).", "VASP, rVV10 relaxation (4 atoms, 196 k-points, 3 steps): 45 s on 16 vCPUs (AMD EPYC).", "VASP, rVV10 single point with band energies (4 atoms, 400 k-points, bands at 241 k-points): 53 s on 16 vCPUs (AMD EPYC).", "Together these used 70 vCPU-minutes."]}}